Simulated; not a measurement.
{"formula": "CuPt2S4", "space_group": "P2/m", "property": "band gap", "method": {"name": "HSE06, without phonons or spin–orbit coupling, but for the values that name the coupling", "program": "dft", "known_error": "In our tests on nine compounds of Pd, Pt or Ir without moments, none an oxide, fluoride or chloride, HSE06 missed the measured gap by 0.3 eV on average, either way."}, "notes": ["The change that spin–orbit coupling makes to the gap is from HSE06 made self-consistent with it.", "Coordinates of k are in the reciprocal axes of the conventional cell."], "values": {"band_gap_eV": 0.9, "gap_type": "indirect", "valence_top_at": "zone-boundary point k = (0, 0.5, 0)", "conduction_bottom_at": "zone-boundary point k = (0.5, 0, −0.5)", "least_direct_gap_eV": 1.36, "least_direct_gap_at": "zone-boundary point k = (0.5, 0.5, 0)", "band_gap_with_spin_orbit_eV": 0.98, "least_direct_gap_with_spin_orbit_eV": 1.34}, "structure": {"cell": {"a": 6.231, "b": 6.931, "c": 6.417, "beta": 115.22}, "sites": [["Cu", "2m", 0.1607, 0, 0.3573], ["Pt", "1b", 0, 0.5, 0], ["Pt", "1h", 0.5, 0.5, 0.5], ["Pt", "2j", 0.5, 0.2484, 0], ["S", "2m", 0.247, 0, 0.755], ["S", "2n", 0.2367, 0.5, 0.783], ["S", "4o", 0.2833, 0.2676, 0.2308]], "relaxed_in": "r²SCAN", "starting_structure": "a calculated one from the Materials Project"}, "ground_state": {"method": "r²SCAN", "program": "dft", "energy_above_hull_meV_per_atom": 0, "band_gap_eV": 0.26, "band_gap_with_spin_orbit_eV": 0.33, "magnetic_order": "none"}, "run_times": {"this_property": ["HSE06 single point with band energies, 2 runs (14 atoms): 59 s (20 k-points, bands at 2 k-points) and 3.1 min (72 k-points, bands at 6 k-points) on 16 vCPUs (AMD EPYC).", "HSE06 single point (14 atoms, 72 k-points): 1.9 min on 16 vCPUs (AMD EPYC).", "HSE06+SOC single point with band energies (14 atoms, 20 k-points, bands at 2 k-points): 5.3 min on 16 vCPUs (AMD EPYC).", "Together these used 3.0 vCPU-hours."]}}